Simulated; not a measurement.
{"formula": "Ti2O3", "space_group": "R-3c", "property": "the elastic constants, and the bulk, shear and Young's moduli", "method": {"name": "small strains, starting from the crystal as relaxed in revTPSS", "program": "VASP 6.6.1", "run_in": "revTPSS", "as_run": ["VASP strained the relaxed crystal, in revTPSS."], "in_general": "The cell is strained slightly along each independent direction, its atoms are relaxed, and the elastic constants are read from the stresses, in the ground state's own method and magnetic order. The moduli are Hill's means for a dense polycrystal at 0 K. They say how a perfect crystal gives at first, and nothing of when it yields or breaks. Our DFT code, VASP or ABINIT gives the forces and stresses, and our own scripts fit the constants to them. Outside our DFT code they also relax the atoms, and they correct VASP's stress for its cutoff."}, "notes": ["VASP strained the relaxed crystal, in revTPSS."], "structure": {"cell": {"a": 5.088, "c": 13.879}, "sites": [["Ti", "12c", 0, 0, 0.1555], ["O", "18e", 0.3136, 0, 0.25]], "relaxed_in": "revTPSS", "starting_structure": "a measured one from the Crystallography Open Database"}, "values": {"bulk_modulus_in_GPa": 225, "shear_modulus_in_GPa": 88, "Young's_modulus_in_GPa": 233}, "notes_on_the_results": {"notes": ["Elastic constants in GPa (atoms relaxed under strains of about 2%, x along a and y in the plane of a and b): C₁₁ = 342, C₁₂ = 168, C₁₃ = 173, C₃₃ = 312, C₄₄ = 97.8, C₁₄ = −7.9.", "A polycrystal, by Hill's mean: bulk modulus 225 GPa, shear modulus 88.0 GPa, Young's modulus 233 GPa, Poisson's ratio 0.33."]}, "run_times": {"this_calculation": ["The learned potential PET-OMat, finite-difference Hessian to precondition DFT's relaxation, 4 runs (10 atoms): 10 to 11 s each on 4 vCPUs (AMD EPYC), summing to 42 s.", "VASP, revTPSS relaxation in a fixed cell for the elastic constants, 4 runs (10 atoms, 12×12×12 k-mesh): from 21 min (4 steps) to 31 min (6 steps) on 32 vCPUs (AMD EPYC), summing to 1.8 h.", "Together these used 57 vCPU-hours."]}}